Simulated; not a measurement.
{"formula": "LaPdIn5", "space_group": "P4/mmm", "property": "surface energy and work function", "of": {"face": "(1 0 0)", "terminations": ["LaPdIn2, with 3 In at 2.38 Å beneath it as cut", "3 In, with LaPdIn2 at 2.38 Å beneath it as cut"]}, "method": {"name": "r²SCAN on a slab", "program": "dft", "known_error": "In our r²SCAN tests, work functions were 0.2 eV too low on average and up to 0.7 (37 faces of 16 crystals), and five elements' mean surface energies within 21% of measurement; compounds' are untested."}, "notes": ["The surface stress is rough: in our test on one face of a metal, it went from 0.8 to 1.9 N/m with the mesh and the thickness.", "The cut breaks 16.5 In–In (3.33 to 3.37 Å), 11.0 La–In (3.33 to 3.37 Å) and 5.5 Pd–In (2.81 Å) bonds per nm², for the two new faces together.", "The slab's two sides differ, so its energy and stress are their means, and any pair of numbers is in the order of the terminations.", "The slab is bare and stoichiometric. A learned potential (PET-OMat) chose its cut and starting positions, from which r²SCAN relaxed it, with its middle held. A reconstruction may have been missed, and no other thickness was tried."], "values": {"mean_surface_energy_J_per_m2": 0.77, "work_function_eV": [3.6, 4.22], "mean_tensile_surface_stress_averaged_over_directions_N_per_m": 1.3, "outer_atoms_move_out_from_slab_middle_A": [{"La": 0.01, "Pd": -0.23, "In": 0.07}, {"In": 0.09}]}, "structure": {"cell": {"a": 4.759, "c": 7.636}, "sites": [["La", "1a", 0, 0, 0], ["Pd", "1b", 0, 0, 0.5], ["In", "1c", 0.5, 0.5, 0], ["In", "4i", 0, 0.5, 0.3044]], "relaxed_in": "r²SCAN", "starting_structure": "a calculated one from the Alexandria database", "slab": {"atoms": 21, "thickness_A": 14.3, "surface_cell": {"a": 4.76, "b": 7.64, "gamma": 90.0}}}, "ground_state": {"method": "r²SCAN", "program": "dft", "energy_above_hull_meV_per_atom": 0, "magnetic_order": "none"}, "notes_on_the_results": {"notes": ["Another cut of this face gives 0.82 J/m²."]}, "run_times": {"this_property": ["The learned potential PET-OMat, first guess at the structure, which DFT may not use (7 atoms): 9 s on 4 vCPUs (Intel Xeon).", "The learned potential PET-OMat, screening and relaxations of candidate slabs, 3 runs (at most 112 atoms): from 27 s (1 face) to 3.7 min (13 faces) on 16 vCPUs, summing to 4.8 min.", "r²SCAN relaxation in a fixed cell, 5 runs (cell with vacuum): from 22 s (14 atoms, 64 k-points, 4 steps) to 79 s (35 atoms, 24 k-points, 5 steps) on 16 vCPUs, summing to 4.5 min.", "r²SCAN single point, 6 runs: from 22 s (14 atoms, 9×9×9 k-mesh) to 2.7 min (42 atoms, 48 k-points, cell with vacuum) on 16 vCPUs (Intel Xeon), summing to 7.6 min.", "r²SCAN single point, 4 runs: from 44 s (7 atoms, 1,296 k-points) to 3.2 min (7 atoms, 1,404 k-points) on 4 vCPUs (Intel Xeon), summing to 6.1 min.", "Together these used 4.9 vCPU-hours.", "These runs were for 5 cuts of its faces together."]}}